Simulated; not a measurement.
{"formula": "MgCo4O8", "space_group": "C2/m", "property": "relaxed structure and formation energy", "method": {"name": "r²SCAN+U (U = 2.3 eV on Co)", "program": "dft", "known_error": "On oxides and halides with a U in our tests, it missed measured formation enthalpies by 0.03 eV per atom and volumes by 1% on average. Its competing phases and elements may have used any of our builds. Put on one zero, their energies agreed within 0.13 meV per atom in nine of ten, but about one magnetic run in fifty ended in another state."}, "notes": ["A learned potential took the relaxation's first steps, and DFT finished it. No distortion of lower symmetry was looked for, except any that an order of spins or orbitals brings, so the crystal may be unstable against one.", "The hull is built from a list of measured and predicted phases of these elements, in the same method. Most of those were relaxed by a learned potential and then loosely by DFT, which in a few left the potential's cell as it was.", "The energies of the metals with a U, and of O₂, F₂ and Cl₂, each have a shift that is fitted to measured formation enthalpies.", "A label such as Co1 counts that element's sites, in the structure's order.", "The formation energy is relative to hcp Mg, Co's fitted energy and O₂'s fitted energy.", "Its gap is called direct or indirect in the zone of the magnetic cell, which is twice as large as the crystal's primitive cell and folds its bands.", "In our tests on oxides, the gap in r²SCAN with a U missed measured ones by 0.5 eV on average, and was about as often too wide as too narrow.", "r²SCAN+U can choose the wrong magnetic order, or give one to a crystal that really has none.", "With a U, an order of the d orbitals can distort a crystal far more than it really does."], "caution": "Some of these results are doubtful; see the notes after them.", "structure": {"cell": {"a": 9.672, "b": 5.593, "c": 5.794, "beta": 123.2}, "sites": [["Mg", "2a", 0, 0, 0], ["Co", "2c", 0, 0, 0.5], ["Co", "2d", 0, 0.5, 0.5], ["Co", "4f", 0.25, 0.25, 0.5], ["O", "4i", 0.2331, 0, 0.6928], ["O", "4i", 0.2616, 0, 0.2931], ["O", "8j", 0.0201, 0.2455, 0.295]], "relaxed_in": "r²SCAN+U (U = 2.3 eV on Co)", "before_relaxation": {"source": "a calculated one from the Alexandria database", "space_group": "R-3m", "cell": {"a": 5.624, "c": 14.74}, "sites": [["Mg", "3a", 0, 0, 0], ["Co", "3b", 0, 0, 0.5], ["Co", "9d", 0.5, 0, 0.5], ["O", "6c", 0, 0, 0.229], ["O", "18h", 0.163, 0.837, 0.0984]]}}, "values": {"formation_energy_eV_per_atom": -1.331, "energy_above_hull_meV_per_atom": 97, "band_gap_eV": 1.39, "gap_is_direct": false, "least_direct_gap_eV": 1.44, "density_g_per_cm3": 4.91, "volume_Å3_per_atom": 10.09, "magnetic_order": "antiferromagnetic", "kind_of_order_is_decided_in_this_method": true, "net_moment_μB_per_formula_unit": 0.0, "dimensions_of_bonding": 3, "is_polar": false, "nearest_neighbours_Å": {"Co–O": 1.85, "Mg–O": 2.12}, "neighbours": {"Mg": "6 O (4 at 2.12 and 2 at 2.14 Å) [MgO₆ octahedron, angles 79 to 101°]", "Co1": "6 O at 1.89 Å [CoO₆ octahedron, angles 83 to 97°]", "Co2": "6 O at 1.93 Å [CoO₆ octahedron, angles 84 to 96°]", "Co3": "6 O (2 at 1.85, 2 at 1.86 and 2 at 1.88 Å) [CoO₆ octahedron, angles 83 to 97°]", "O1": "3 Co (2 at 1.85 and 1 at 1.89 Å)", "O2 and O3": "3 Co at 1.86 to 1.93 Å and 1 Mg at 2.12 to 2.14 Å"}, "shortest_distances_of_other_pairs_Å": {"Co–Co": 2.79, "Mg–Co": 2.9}, "lowest_mixture_of_other_formulas": [{"formula": "MgCo2O4", "space_group": "Fd-3m", "share_of_atoms": 0.538, "formation_energy_eV_per_atom": -1.78, "structure_is_from": "the Materials Project"}, {"formula": "Co3O4", "space_group": "Fd-3m", "share_of_atoms": 0.359, "formation_energy_eV_per_atom": -1.309, "structure_is_from": "the Materials Project"}, {"formula": "O2", "share_of_atoms": 0.103}], "energy_above_that_mixture_meV_per_atom": 97}, "notes_on_the_results": {"notes": ["The crystal's structure is within 0.1 Å of space group R-3m.", "The crystal's relaxation began in space group R-3m with 13 atoms in the primitive cell, and didn't keep that symmetry.", "Through its 6 O, Mg shares edges with 6 Co, and corners with 6 Co. Through their 6 O, Co1 and Co3 each share edges with 2 Mg and 6 Co. Through its 6 O, Co2 shares edges with 6 Co, and corners with 6 Mg.", "Another structure of this formula, one from the Materials Project in space group C2, lies 3 meV per atom below the crystal, which counts as a tie, and its volume is about 2% smaller.", "Occupations of the d shells' natural orbitals, out of 1 for each spin, with U = 2.3 eV on Co: Co2, 1.00, 0.99 × 2, 0.31 × 2 in both spins; Co3, majority 1.00 × 2, 0.99, 0.56, 0.54 and minority 0.99 × 2, 0.46, 0.39, 0.18; Co1, 0.99 × 2, 0.98, 0.35, 0.34 in both spins.", "The electrons with a U may settle in several states, and this is the lowest that a search found in this cell. The orbitals with a U have less symmetry than the starting structure, and the atoms were free to follow."]}, "run_times": {"relaxation_and_ground_state": ["The learned potential PET-OMat, first guess at the structure, which DFT may not use (13 atoms): 10 s on 4 vCPUs (AMD EPYC).", "r²SCAN+U single point, 18 runs (13 atoms, 4×4×4 k-mesh): from 7 s (light settings) to 67 s (spin-polarised) on 4 vCPUs (AMD EPYC), summing to 9.0 min.", "r²SCAN+U single point, 15 runs (spin-polarised): from 11 s (26 atoms, 32 k-points, light settings) to 1.9 min (13 atoms, 360 k-points) on 16 vCPUs, summing to 9.4 min.", "r²SCAN+U search for the lowest filling of the orbitals, 5 runs (spin-polarised, light settings): from 5.0 min (26 atoms, 12 k-points) to 13 min (13 atoms, 3×3×3 k-mesh) on 4 vCPUs (AMD EPYC), summing to 43 min.", "r²SCAN+U relaxation, 7 runs (spin-polarised): from 11 s (13 atoms, 4×4×4 k-mesh, 5 steps) to 3.9 min (26 atoms, 180 k-points, 2 steps) on 16 vCPUs (AMD EPYC), summing to 6.8 min.", "r²SCAN+U single point (13 atoms, 6×6×6 k-mesh, spin-polarised, light settings): 26 s on 16 vCPUs (AMD EPYC).", "r²SCAN+U single point with band energies, 3 runs (26 atoms, 180 k-points, spin-polarised): from 3.2 min (bands at 15 k-points) to 5.2 min (bands at 143 k-points) on 16 vCPUs (AMD EPYC), summing to 12 min.", "Together these used 11 vCPU-hours."]}}